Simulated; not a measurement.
{"formula": "AuInSnSe3", "space_group": "Cmcm", "property": "dielectric response", "method": {"name": "r²SCAN perturbation theory for the field, and r²SCAN+rVV10 finite displacements for the vibrations, at 0 K", "program": "dft", "known_error": "In our tests against measurements, in r²SCAN, electronic permittivities over 5, in transition metals' compounds, were typically 16% too high (12 crystals)."}, "notes": ["In our tests on crystals that have gaps under 1.5 eV and no Pb or Bi, the electronic permittivity was up to 40% off.", "The indices and the reflectance, at normal incidence, hold well below the gap and above the vibrations, and the polarisability is by Clausius and Mossotti's relation. A single permittivity is a mean over directions, and the single index and the reflectance follow from the mean electronic permittivity. The principal indices are listed lowest first, and the birefringence is their spread.", "Tensors have x along a and y in the plane of a and b, and a Born tensor is that of the atom at its site's listed position, with a row for each direction of the field. An element's sites are numbered in the structure's order.", "The listed frequencies are harmonic, at Γ and transverse, with each degenerate set given once. Stability away from Γ wasn't calculated.", "The values leave out spin–orbit coupling."], "caution": "Some of these results are doubtful; see the notes after them.", "values": {"static_permittivity": null, "electronic_permittivity": 13.9, "ionic_permittivity": null, "refractive_index": 3.73, "principal_refractive_indices": [3.6, 3.679, 3.896], "birefringence": 0.296, "reflectance_below_the_gap": 0.333, "electronic_polarisability_Å3_per_formula_unit": 29.1, "static_permittivity_tensor": null, "electronic_permittivity_tensor": [[13.0, 0, 0], [0, 13.5, 0], [0, 0, 15.2]], "born_charges_e": [{"site": "Au", "mean": 0.72, "tensor": [[0.11, 0, 0], [0, -0.03, 0], [0, 0, 2.1]]}, {"site": "In", "mean": 3.97, "tensor": [[4.04, 0, 0], [0, 3.92, 1.82], [0, 0.28, 3.94]]}, {"site": "Sn", "mean": 3.78, "tensor": [[3.7, 0, 0], [0, 3.1, 0], [0, 0, 4.56]]}, {"site": "Se1", "mean": -3.24, "tensor": [[-3.51, 0, 0], [0, -3.08, 0], [0, 0, -3.13]]}, {"site": "Se2", "mean": -2.62, "tensor": [[-2.16, 0, 0], [0, -1.95, -0.3], [0, 0.26, -3.73]]}], "infrared_active_frequencies_cm-1": [18, 42, 59, 71, 71, 85, 86, 123, 131, 155, 161, 167, 173, 185, 207, 219], "permittivity_that_each_adds": null, "other_optical_frequencies_cm-1": [31, 42, 45, 49, 67, 75, 90, 100, 105, 126, 145, 145, 150, 166, 172, 203, 224], "highest_polar_longitudinal_frequency_cm-1": 231}, "structure": {"cell": {"a": 3.977, "b": 14.093, "c": 10.732}, "sites": [["Au", "4c", 0, 0.339, 0.25], ["In", "4a", 0, 0, 0], ["Sn", "4c", 0, 0.6898, 0.25], ["Se", "4c", 0, 0.0508, 0.25], ["Se", "8f", 0, 0.3671, 0.0232]], "relaxed_in": "r²SCAN+rVV10", "starting_structure": "a calculated one from the Open Quantum Materials Database"}, "ground_state": {"method": "r²SCAN+rVV10", "program": "dft", "energy_above_hull_meV_per_atom": 29, "magnetic_order": "none"}, "notes_on_the_results": {"notes": ["The least direct gap is only 0.51 eV in r²SCAN+rVV10, whose gaps are usually too narrow, so the electronic permittivity and the figures that grow with it may be too large. In our tests r²SCAN's ε∞ was 7% above measurement in GaAs, but 29% in Cu₂O, whose band edge has d states.", "The static permittivity is too unsure to count as a result. A polar vibration, at 18 cm⁻¹, is too near zero to tell whether the crystal would distort, since for such a vibration a real frequency under 20 cm⁻¹ can't be told from an imaginary one. As calculated, the static permittivity would be 23.0 along a, 19.6 along b and 107 along c, with a mean of 49.8. The polar vibrations' mean frequency, weighted by what each adds and taken over inverse squares, is only roughly 21 cm⁻¹.", "The lowest optical vibration's kinetic energy is 38% Sn, 30% In and 27% Se, and the highest one's 72% Se and 28% Au.", "The structure's symmetry forbids piezoelectricity.", "The remaining notes are on the crystal's structure and ground state.", "In r²SCAN+rVV10, a gap as narrow as this crystal's is often half the real one, or less."]}, "run_times": {"this_property": ["r²SCAN+rVV10 finite-difference Γ-point phonons with their ground state, 2 runs (12 atoms): 2.5 min (144 k-points) and 10 min (600 k-points) on 16 vCPUs.", "r²SCAN DFPT permittivity and Born charges with their ground state (12 atoms, 144 k-points, further k-points of its own for the field's response): 1.7 min on 16 vCPUs (Intel Xeon).", "Together these used 3.9 vCPU-hours."]}}